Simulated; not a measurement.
{"formula": "Mg3Sn5", "space_group": "P4/mmm", "property": "plasma frequency and Fermi velocity", "method": {"name": "r²SCAN", "program": "The DFT code and BoltzTraP2 26.3.1", "known_error": "In our tests on 28 metals, its plasma frequencies missed the measured ones by 13% in the median and were mostly too high, most of all in the magnets Fe and FeSn, at 1.7 and 2.6 times the measured."}, "notes": ["BoltzTraP2 interpolated the bands from 1764 irreducible k-points. The sums over the Fermi surface are at 300 K, without spin–orbit coupling. The plasma frequency is Drude's, unscreened. All electrons are taken to have one mean free path λ, which isn't calculated. Correlations that make electrons heavier are left out.", "The remaining notes are on the crystal's structure and ground state.", "r²SCAN puts grey tin, the reference for Sn, about 0.1 eV per atom too far below white tin, the metal (against the real difference in Mehl et al., arXiv:2010.07168). So a metal's formation energy can be about 0.1 eV too high for each Sn atom, as our fit to measured intermetallics also finds, with a wide scatter. That changes its energy above the hull only where elemental Sn is a competing phase."], "structure": {"cell": {"a": 3.365, "c": 17.282}, "sites": [["Mg", "1a", 0, 0, 0], ["Mg", "2h", 0.5, 0.5, 0.3807], ["Sn", "1b", 0, 0, 0.5], ["Sn", "2g", 0, 0, 0.2616], ["Sn", "2h", 0.5, 0.5, 0.1202]], "relaxed_in": "r²SCAN", "starting_structure": "a calculated one from the Alexandria database"}, "values": {"plasma_frequency_eV": 7.84, "rms_fermi_velocity_1e5_m_per_s": 11.3, "resistivity_times_mean_free_path_1e-16_ohm_m2": 9.93, "lowest_plasma_frequency_eV": 5.7, "highest_plasma_frequency_eV": 8.72, "resistivity_times_mean_free_path_along_best_axis_1e-16_ohm_m2": 8.3, "resistivity_times_mean_free_path_along_worst_axis_1e-16_ohm_m2": 16.3}, "ground_state": {"method": "r²SCAN", "program": "dft", "energy_above_hull_meV_per_atom": 164, "magnetic_order": "none"}, "notes_on_the_results": {"notes": ["The plasma frequency is 8.72 eV in the ab plane and 5.70 along c, with a root mean square of 7.84. On their own k-mesh, these sums have 0.45 states per eV and atom at the Fermi level.", "The resistivity times λ is 8.30 × 10⁻¹⁶ Ω m² in the ab plane and 16.3 along c, with a harmonic mean of 9.93."]}, "run_times": {"this_property": ["r²SCAN single point with band energies (8 atoms, 256 k-points, bands at 56 k-points): 20 s on 4 vCPUs (Intel Xeon).", "r²SCAN single point with band energies, 8 runs (8 atoms, 256 k-points): from 9 s (bands at 128 k-points) to 30 s (bands at 1,764 k-points) on 16 vCPUs (Intel Xeon), summing to 2.5 min.", "BoltzTraP2, band interpolation and Boltzmann transport, 5 runs (8 atoms, 11 bands): from 20 s (128 irreducible k-points) to 39 s (1,764 irreducible k-points) on 4 vCPUs (AMD EPYC), summing to 2.2 min.", "Together these used 50 vCPU-minutes."]}}